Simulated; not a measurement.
{"formula": "BaGaIO6", "space_group": "P312", "property": "elastic stiffness", "method": {"name": "r²SCAN, from the stresses under strains of about 1% with the atoms relaxed, at 0 K", "program": "dft", "known_error": "In our tests of r²SCAN on semiconductors and insulators without moments, the bulk modulus was typically 6% from the measured one (167 crystals), and the shear modulus 4%, mostly too high (57)."}, "notes": ["The constants are the independent ones, in Voigt's notation, with x along a and y in the plane of a and b.", "The first three moduli are a polycrystal's, as Hill's means of Reuss's and Voigt's bounds, and they give the sound speeds and the Debye temperature. The hydrostatic bulk modulus is a single crystal's, in the limit of zero pressure. The minimum conductivity is Cahill's estimate of what vibrations alone would carry in the same solid fully disordered, at high temperature, and isn't the crystal's.", "An elastically stable crystal can still have unstable vibrations.", "The values leave out spin–orbit coupling.", "The remaining notes are on the crystal's structure and ground state.", "The gap in r²SCAN is typically 20 to 30% too narrow, by our tests."], "structure": {"cell": {"a": 5.163, "c": 5.813}, "sites": [["Ba", "1a", 0, 0, 0], ["Ga", "1d", "1/3", "2/3", 0.5], ["I", "1f", "2/3", "1/3", 0.5], ["O", "6l", 0.3911, 0.0144, 0.6866]], "relaxed_in": "r²SCAN", "starting_structure": "a calculated one from the Alexandria database"}, "values": {"bulk_modulus_GPa": 97.9, "shear_modulus_GPa": 43.7, "young_modulus_GPa": 114, "poisson_ratio": 0.31, "elastically_stable": true, "elastic_constants_GPa": {"C11": 201, "C12": 91.7, "C13": 52.5, "C33": 125, "C44": 37.3, "C15": -17.7}, "density_g_per_cm3": 5.32, "hydrostatic_bulk_modulus_GPa": 93.5, "bulk_modulus_bounds_GPa": [93.5, 102], "shear_modulus_bounds_GPa": [39.5, 47.8], "universal_anisotropy_index": 1.1, "bulk_over_shear_modulus": 2.24, "young_moduli_along_x_y_z_GPa": [134, 134, 106], "linear_compressibilities_along_x_y_z_per_TPa": [2.34, 2.34, 6.02], "longitudinal_sound_speed_km_per_s": 5.42, "transverse_sound_speed_km_per_s": 2.87, "mean_sound_speed_km_per_s": 3.2, "debye_temperature_K": 387, "minimum_lattice_thermal_conductivity_W_per_m_K": 1.0}, "ground_state": {"method": "r²SCAN", "program": "dft", "energy_above_hull_meV_per_atom": 0, "magnetic_order": "none"}, "run_times": {"this_property": ["r²SCAN relaxation in a fixed cell for the elastic constants, 4 runs (9 atoms, 150 k-points): from 15 s (5 steps) to 20 s (6 steps) on 16 vCPUs (Intel Xeon), summing to 65 s.", "r²SCAN relaxation in a fixed cell for the elastic constants (9 atoms, 150 k-points, 1 step): 12 s on 4 vCPUs (Intel Xeon).", "Together these used 18 vCPU-minutes."]}}